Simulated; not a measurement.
{"formula": "La7CoAu2", "space_group": "C2/c", "property": "electric field gradients and quadrupole couplings", "method": {"name": "r²SCAN", "program": "dft", "known_error": "These runs use's own PAW data, which differ from the ground state's."}, "notes": ["The gradients are for atoms at rest. Vzz is the tensor's principal value of largest size. A coupling is the size of eQVzz/h, for the isotope's tabulated quadrupole moment Q (Stone, IAEA, INDC(NDS)-0833, 2021). A site's number counts its element's sites in the structure's order.", "Spin–orbit coupling is left out, which can move the gradients at and beside Au. In our tests it moved some heavy elements' by next to nothing, and Bi's in Bi₂Se₃ by over half.", "The remaining notes are on the crystal's structure and ground state.", "r²SCAN puts the magnetic metals Cr, Fe and Co too low in energy beside many of their compounds, so one that has been made can seem unstable, most of all where that element is among its competing phases."], "caution": "Some of these results are doubtful; see the notes after them.", "values": {"sites": {"La1": {"Vzz_1e21_V_per_m2": -14.5, "asymmetry": 0.12, "isotope": "139La", "quadrupole_coupling_size_MHz": 72.0, "highest_NQR_line_MHz": 15.4}, "La2": {"Vzz_1e21_V_per_m2": -12.5, "asymmetry": 0.19, "isotope": "139La", "quadrupole_coupling_size_MHz": 62.2, "highest_NQR_line_MHz": 13.3}, "La3": {"Vzz_1e21_V_per_m2": 13.5, "asymmetry": 0.48, "isotope": "139La", "quadrupole_coupling_size_MHz": 67.1, "highest_NQR_line_MHz": 14.0}, "La4": {"Vzz_1e21_V_per_m2": 13.5, "asymmetry": 0.24, "isotope": "139La", "quadrupole_coupling_size_MHz": 67.2, "highest_NQR_line_MHz": 14.3}, "Co": {"Vzz_1e21_V_per_m2": 10.5, "asymmetry": 0.27, "isotope": "59Co", "quadrupole_coupling_size_MHz": 106, "highest_NQR_line_MHz": 22.6}, "Au": {"Vzz_1e21_V_per_m2": 16.7, "asymmetry": 0.37, "Vzz_axis": "at 39° to its shortest bond (to La)", "isotope": "197Au", "quadrupole_coupling_size_MHz": 220, "highest_NQR_line_MHz": 113}}}, "structure": {"cell": {"a": 15.844, "b": 8.735, "c": 10.926, "beta": 129.62}, "sites": [["La", "4e", 0, 0.0542, 0.25], ["La", "8f", 0.0796, 0.3027, 0.0863], ["La", "8f", 0.15, 0.2942, 0.7949], ["La", "8f", 0.1824, 0.3917, 0.4953], ["Co", "4e", 0, 0.4711, 0.25], ["Au", "8f", 0.1693, 0.0414, 0.6231]], "relaxed_in": "r²SCAN", "starting_structure": "a calculated one from the Alexandria database"}, "ground_state": {"method": "r²SCAN", "program": "dft", "energy_above_hull_meV_per_atom": 90, "magnetic_order": "none"}, "notes_on_the_results": {"notes": ["By Löwdin's projections in the DFT code, Au's d orbitals hold 9.56 electrons, and dxy + dx²−y² − (dxz + dyz)/2 − dz² is 0.00, with z along the axis of Vzz. These counts move charge from anions to cations, so they compare only between sites with like neighbours, and to about 0.03 electron. A positive imbalance makes Vzz more positive, but uneven p orbitals, which aren't counted, often outweigh it.", "The gradient at Au is less sure than the known error says. Those of linear gold(I) were 11 to 38% too small, and those of square-planar gold(III) up to 1.9 mm/s off, most of all where the measured one is near zero.", "At La1, La2, La3, La4 and Co, a coarser mesh of k-points may change the gradient by up to a quarter, or by 0.04 × 10²¹ V/m² where it is small."]}, "run_times": {"this_property": ["r²SCAN single point with electric field gradients (20 atoms, 360 k-points): 2.6 min on 16 vCPUs (Intel Xeon).", "r²SCAN single point with electric field gradients on a coarser k-mesh as a check (20 atoms, 160 k-points): 3.0 min on 4 vCPUs (Intel Xeon).", "r²SCAN single point (20 atoms, 160 k-points): 1.8 min on 16 vCPUs (Intel Xeon).", "Together these used 83 vCPU-minutes."]}}